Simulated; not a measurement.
{"formula": "RbLi2TaSe4", "space_group": "Ama2", "property": "electric field gradients and quadrupole couplings", "method": {"name": "r²SCAN+rVV10", "program": "dft", "known_error": "In our tests on 74 crystals, 83 quadrupole couplings of various elements lay typically 10% from the measured ones, and within 25% four times in five, though small ones can be far off."}, "notes": ["The gradients are for atoms at rest. Vzz is the tensor's principal value of largest size. A coupling is the size of eQVzz/h, for the isotope's tabulated quadrupole moment Q (Stone, IAEA, INDC(NDS)-0833, 2021). A site's number counts its element's sites in the structure's order.", "Spin–orbit coupling is left out, which can move the gradients at and beside Ta. In our tests it moved some heavy elements' by next to nothing, and Bi's in Bi₂Se₃ by over half.", "The remaining notes are on the crystal's structure and ground state.", "The gap in r²SCAN+rVV10 is typically 20 to 30% too narrow, by our tests."], "caution": "Some of these results are doubtful; see the notes after them.", "values": {"sites": {"Rb": {"Vzz_1e21_V_per_m2": -1.9, "asymmetry": 0.99, "isotope": "87Rb", "quadrupole_coupling_size_MHz": 6.12, "highest_NQR_line_MHz": 3.52}, "Li1": {"Vzz_1e21_V_per_m2": -0.067, "asymmetry": 0.46, "Vzz_axis": "at 27° to its shortest bond (to Se)", "isotope": "7Li", "quadrupole_coupling_size_MHz": 0.065, "highest_NQR_line_MHz": 0.034}, "Li2": {"Vzz_1e21_V_per_m2": -0.044, "asymmetry": 0.29, "Vzz_axis": "along c", "isotope": "7Li", "quadrupole_coupling_size_MHz": 0.043, "highest_NQR_line_MHz": 0.022}, "Ta": {"Vzz_1e21_V_per_m2": -7.35, "asymmetry": 0.58, "isotope": "181Ta", "quadrupole_coupling_size_MHz": 563, "highest_NQR_line_MHz": 116}, "Se1": {"Vzz_1e21_V_per_m2": -4.02, "asymmetry": 0.83}, "Se2": {"Vzz_1e21_V_per_m2": -1.13, "asymmetry": 0.12}, "Se3": {"Vzz_1e21_V_per_m2": 2.38, "asymmetry": 0.77}}}, "structure": {"cell": {"a": 7.812, "b": 19.705, "c": 6.093}, "sites": [["Rb", "4b", 0.25, 0.1827, 0], ["Li", "4a", 0, 0, 0.3081], ["Li", "4b", 0.25, 0.392, 0.2482], ["Ta", "4b", 0.25, 0.3811, 0.7485], ["Se", "4b", 0.25, 0.2878, 0.502], ["Se", "4b", 0.25, 0.4849, 0.5388], ["Se", "8c", 0.0012, 0.3809, 0.9788]], "relaxed_in": "r²SCAN+rVV10", "starting_structure": "a guess, made by putting other elements into another crystal's structure, and relaxing or resizing it with learned potentials"}, "ground_state": {"method": "r²SCAN+rVV10", "program": "dft", "energy_above_hull_meV_per_atom": 21, "magnetic_order": "none"}, "notes_on_the_results": {"notes": ["Where the asymmetry is near 1, Vzz's sign and axis say little."]}, "run_times": {"this_property": ["r²SCAN+rVV10 single point with electric field gradients (16 atoms, 96 k-points): 25 s on 16 vCPUs (Intel Xeon)."]}}